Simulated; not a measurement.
{"formula": "PrZnSbO", "space_group": "P4/nmm", "property": "dielectric response", "method": {"name": "r²SCAN perturbation theory, at 0 K", "program": "our DFT code", "known_error": "In our tests against measurements, in r²SCAN, electronic permittivities of main-group and closed-shell compounds were typically 4% too high (65 crystals), and static ones from 20 to 40 were 16% off (20, mostly measured at room temperature); in oxides with 4f in the core, three electronic ones were within 7% and four static ones under 30 were 1 to 22% off."}, "notes": ["In our tests on crystals that have gaps under 1.5 eV and no Pb or Bi, the electronic permittivity was up to 40% off.", "The indices and the reflectance, at normal incidence, hold well below the gap and above the vibrations, and the polarisability is by Clausius and Mossotti's relation. A single permittivity is a mean over directions, and the single index and the reflectance follow from the mean electronic permittivity. The principal indices are listed lowest first, and the birefringence is their spread.", "Tensors have x along a and y in the plane of a and b, and a Born tensor is that of the atom at its site's listed position, with a row for each direction of the field.", "The listed frequencies are harmonic, at Γ and transverse, with each degenerate set given once. Stability away from Γ wasn't calculated.", "The remaining notes are on the crystal's structure and ground state.", "Pr is calculated as trivalent, with its 4f electrons held in the core, so their moment and levels are left out. Its PAW file is pslibrary's, regenerated with an added f projector that was set by agreement with VASP.", "Pr's filled 4f level can really lie above the anions' bands, and narrow the gap greatly.", "The ground state's band edges weren't searched for again with spin–orbit coupling, so its gap with that may be too wide. The ground state's two gaps alone don't show whether spin–orbit coupling has inverted the bands.", "With spin–orbit coupling a gap in r²SCAN is usually too narrow, unless the bands are inverted, so it needn't be nearer the real one than the gap without.", "The ground state's values with spin–orbit coupling are our DFT code's without it, plus the changes that VASP finds in r²SCAN, since our DFT code can't add it with our PAW files that hold 4f electrons in the core."], "caution": "Some of these results are doubtful; see the notes after them.", "structure": {"origin_choice": 2, "cell": {"a": 4.198, "c": 9.61}, "sites": [["Pr", "2c", 0.25, 0.25, 0.3811], ["Zn", "2a", 0.75, 0.25, 0], ["Sb", "2c", 0.25, 0.25, 0.821], ["O", "2b", 0.75, 0.25, 0.5]], "relaxed_in": "r²SCAN", "starting_structure": "a calculated one from the Materials Project"}, "values": {"static_permittivity": 23.5, "electronic_permittivity": 10.3, "ionic_permittivity": 13.2, "refractive_index": 3.21, "principal_refractive_indices": [2.866, 3.37, 3.37], "birefringence": 0.504, "reflectance_below_the_gap": 0.276, "electronic_polarisability_Å3_per_formula_unit": 15.3, "static_permittivity_tensor": [[24.7, 0, 0], [0, 24.7, 0], [0, 0, 21.0]], "electronic_permittivity_tensor": [[11.4, 0, 0], [0, 11.4, 0], [0, 0, 8.21]], "born_charges_e": [{"site": "Pr", "mean": 4.96, "tensor": [[4.72, 0, 0], [0, 4.72, 0], [0, 0, 5.44]]}, {"site": "Zn", "mean": 1.66, "tensor": [[2.05, 0, 0], [0, 2.05, 0], [0, 0, 0.89]]}, {"site": "Sb", "mean": -2.99, "tensor": [[-3.43, 0, 0], [0, -3.43, 0], [0, 0, -2.11]]}, {"site": "O", "mean": -3.64, "tensor": [[-3.34, 0, 0], [0, -3.34, 0], [0, 0, -4.23]]}], "infrared_active_frequencies_cm-1": [55, 75, 130, 196, 320, 406], "permittivity_that_each_adds": [1.52, 2.26, 4.32, 0.59, 3.08, 1.41], "other_optical_frequencies_cm-1": [54, 119, 125, 146, 155, 173, 330, 436], "highest_polar_longitudinal_frequency_cm-1": 504}, "ground_state": {"method": "r²SCAN", "program": "our DFT code", "energy_above_hull_meV_per_atom": 0, "magnetic_order_without_4f_moments": "none"}, "notes_on_the_results": {"notes": ["The least direct gap is only 0.38 eV in r²SCAN, whose gaps are usually too narrow, so the electronic permittivity and the figures that grow with it may be too large. In our tests r²SCAN's ε∞ was 7% above measurement in GaAs, but 29% in Cu₂O, whose band edge has d states.", "Of the 13.2 that the ions add to the mean permittivity, 4.32 comes from the vibration at 130 cm⁻¹ (kinetic energy 53% Zn and 45% Sb), 3.08 from that at 320 cm⁻¹ (91% O) and 2.26 from that at 75 cm⁻¹ (53% Pr, 34% Sb and 12% Zn). The lowest vibration that adds 0.1 or more is at 55 cm⁻¹ (49% Pr, 28% Zn and 19% Sb), and adds 1.52. The polar vibrations' mean frequency, weighted by what each adds and taken over inverse squares, is 104 cm⁻¹.", "The lowest optical vibration's kinetic energy is 69% Sb and 28% Zn, and the highest one's 100% O.", "Spin–orbit coupling more than halves the gap in r²SCAN, so these values, which leave it out, may be far off.", "The structure's symmetry forbids piezoelectricity.", "The remaining notes are on the crystal's structure and ground state.", "Without spin–orbit coupling, a narrow gap in r²SCAN of a compound of Sb, Te, Hg or Tl can be too wide as well as too narrow."]}, "run_times": {"this_property": ["Our DFT code, r²SCAN DFPT Γ-point phonons, permittivity and Born charges with their ground state (8 atoms, 256 k-points, 1,024-point k-mesh for the field's response in a reduced basis, 2,048-point k-mesh for the sum of the electric susceptibility): 3.1 min on 16 vCPUs (AMD EPYC)."]}}